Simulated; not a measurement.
{"formula": "Ba2UNbO6", "space_group": "C2/m", "property": "magnetic ground state among collinear orders", "method": {"name": "r²SCAN+U (U = 1 eV on uranium)", "program": "dft", "known_error": "On oxides and halides of Ce and uranium we have tested it on only two measured magnets, which are too few to give its error."}, "notes": ["The moments are spins alone, and a site's is that within a sphere whose radius is about 0.4 of its atom's shortest bond. That holds only a third to three quarters of a 4d or 5d ion's spin.", "The values with spin–orbit coupling rest on a further run, with no atom moved and the spins started along c. All the others leave it out. A small change in an actinide's spin doesn't show that the coupling matters little.", "The polarisation is averaged over about 0.1 eV.", "The moments on uranium are the spins alone, without the orbital moment, which opposes the spin and is usually as large or larger. The real moments on uranium, and their order, may be quite different, or they may vanish."], "caution": "Some of these results are doubtful; see the notes after them.", "structure": {"cell": {"a": 10.436, "b": 6.017, "c": 6.093, "beta": 125.15}, "sites": [["Ba", "4i", 0.2477, 0, 0.7439], ["U", "2a", 0, 0, 0], ["Nb", "2d", 0, 0.5, 0.5], ["O", "4i", 0.2613, 0, 0.2205], ["O", "8j", 0.0234, 0.2607, 0.2867]], "relaxed_in": "r²SCAN+U (U = 1 eV on uranium)", "starting_structure": "a calculated one, made by putting other elements into a structure from the Materials Project or the Crystallography Open Database and relaxing it with the learned potential PET-OMat"}, "values": {"magnetic_order": "ferromagnetic", "kind_of_order_is_decided_in_this_method": true, "net_moment_μB_per_formula_unit": 3.0, "magnetisation_T": 0.22, "site_moments_μB": {"U": 1.71, "Nb": 0.42}, "spin_polarisation_at_fermi_level_percent": 100, "whole_band_gap_of_the_insulating_spin_eV": 4.2, "with_spin_orbit": {"sizes_of_spin_moments_μB": {"U": 1.6, "Nb": 0.42}, "net_spin_moment_μB_per_formula_unit": 2.89}, "without_it_on_the_same_k_points": {"sizes_of_spin_moments_μB": {"U": 1.71, "Nb": 0.42}, "net_spin_moment_μB_per_formula_unit": 3.0}, "list_of_orders": [{"order": "parallel spins", "energy_meV_per_magnetic_atom": 0}, {"order": "spins opposed in none of the Nb–U pairs at 4.27 Å, 1/4 at 4.28 Å and 1/3 of the U–U pairs at 6.02 Å", "energy_meV_per_magnetic_atom": 18.9}, {"order": "spins opposed in none of the Nb–U pairs at 4.27 Å, half at 4.28 Å and 2/3 of the U–U pairs at 6.02 Å (0.4 μB on only half of the Nb)", "energy_meV_per_magnetic_atom": 36}]}, "ground_state": {"method": "r²SCAN+U", "program": "dft", "energy_above_hull_meV_per_atom": 51}, "notes_on_the_results": {"notes": ["By their coarse meshes of k-points, the list's energies can be several meV off.", "The pairs that O bridges at over 140° are Nb–O–U at 4.27 Å (167°) and 4.28 Å (169°).", "This is the lowest state found from 11 collinear starts. The list's distances and energies, per U or Nb atom, are from rougher runs with fewer k-points, on the structure relaxed from parallel spins. With the two compared states relaxed and with the full k-points, the best other state of short period (spins opposed in none of the Nb–U pairs at 4.27 Å, half at 4.28 Å and 2/3 of U–U at 6.02 Å) lies 18.0 meV per U or Nb atom higher. An order that turns over less often, as with two layers up and two down, or unevenly, as with one spin in four, lies closer to parallel spins, at +15.5 meV per U or Nb atom with the full k-points, but isn't counted as the best other state. The list leaves out further states, from +38 up.", "The electrons with a U may settle in several states, and this is the lowest that a search found in this cell.", "It is a half-metal, with its gap in the minority spin.", "The crystal comes out as a metal with its U, which suits insulators: a U favours moments, and an order of charges or orbitals that would open a gap can be missed."]}}